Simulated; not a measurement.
{"material": "amorphous Si₂N₂O", "defect": "Te in place of Si", "method": "These results are calculated by density functional theory, in the hybrid HSE06 unless a key names another functional. The film is modelled by 6 periodic cells, with no surface, which were chosen from 32 for a low energy, a wide gap and few dangling bonds. First the learned potential PET-MAD-S 1.6 quenched 1 from the melt at about 60 K/ps, with springs to keep hot anions from pairing; learned NEP potentials quenched 5 from the melt at about 4 K/ps and a chosen density, with springs against gas molecules, and the learned PET-MAD-S 1.6 annealed those. r²SCAN then aged each by keeping whichever of over 100 local disturbances lowered it, and r²SCAN+rVV10 relaxed it to zero stress. Plain r²SCAN then relaxed its atoms once more. Each site is a random Si atom of a cell. The film only relaxes about the defect, and isn't melted or annealed with it, so an impurity that was there during growth may be bonded otherwise. Our plane-wave PAW DFT code relaxed each charge at fixed volume and spin, first in r²SCAN (500 eV) from distorted starts and from the neighbouring charges' structures, and then in HSE06 (450 eV) from the best of those, at the k-point (¼, ¼, ¼), with Γ too for the band edges. Spin–orbit coupling and zero-point motion are left out. Charged cells have Kumagai and Oba's correction, and vertical levels that of Gake et al., both in our own code, with the film's dielectric constants from perturbation theory in r²SCAN, at Γ in one to three of its cells.", "known_error": "In our tests, mostly on vacancies, H and main-group guests in oxides and nitrides, a site's thermodynamic level in HSE06 moved by 0.05 eV in VASP at the same structures (root mean square), by 0.2 in a cell four times as large, and by 0.2 with 60% more starts, which moved a mean of six sites by 0.1. Most hardly moved, and a few by 1 eV or more. Those starts moved HSE06's vertical levels by 0.4 eV, and formation energies in both HSE06 and r²SCAN by 0.2, apart from two sites in Si₃N₄. Where we compared them, HSE06's gaps of such cells lay from about 1.5 eV under measured ones (SiO₂ and AlN) to about 1 over (Nb₂O₅), so whether a level near an edge is in a real film's gap isn't settled.", "check_against_measurements": "We found no measured level of an identified defect in an amorphous nitride. In HSE06, eleven vertical levels in amorphous oxides were 0.9 eV from measured absorption, photoemission and detrapping energies (root mean square), which misses our bar of 0.6, though an absorption also has the attraction that these leave out. The error in a change was 1.2 eV, against 2.1 for predicting none. HSE06's thermodynamic levels in two silicate glasses failed against redox potentials in melts: under 80% of pairs were in order, and changes were worse than predicting none. A melt compensates each charge and these cells don't, and the errors follow the defect's charge, by about 1 eV for each unit.", "definitions": "A level is the Fermi level at which two relaxed charges are equal in energy, whatever barrier lies between them. A vertical level keeps the atoms of its first charge, and has no attraction between electron and hole. Each method's edges are its own highest filled and lowest empty levels of the same cell with nothing added. They can be tail states, and they and the film's own traps can lie on the miscoordinated atoms that a fast quench leaves. U is the level at which a charge gains an electron less that at which it loses one. It is given only at sites where every carrier is on or beside the defect, and the spin on the Te changes in both steps with no bond between anions made or broken, so its mean needn't be the difference of the mean levels. A carrier counts as spread if under about half of it lies in a sphere of 15 atoms' volume. So small a cell can't hold a shallow, hydrogen-like state. A state with no unpaired electron is spin-restricted. Each method has its own state of each charge, which is the lowest that it found, except that one with a spread carrier has to be 0.7 eV lower to count, and one with a carrier trapped elsewhere 0.5 eV. Charges that weren't tried can be lower, as the film itself can trap further carriers. A bond is any contact within 0.45 Å of the covalent radii's sum that no third atom bridges at over 80°. Formation energies have the Fermi level at the method's own valence edge, and exchange atoms with trigonal Te and Si. They leave out what the glass itself gained, where undoing the defect shows a gain. If the Te held all the change, its formal valence would be the charge plus 4. An atom's spin or share is that in its Voronoi cell.", "charges_tried": ["+2", "+1", "0", "−1"], "site": "4 of 6", "place_angstrom": [6.31, 3.32, 1.07], "bonds_of_the_Si_that_was_there_in_r2scan": "O at 1.61, N at 1.70, N at 1.76, N at 1.79 Å", "the_host_cells_atoms_by_number_of_bonds_in_r2scan": {"N": {"2": 1, "3": 42, "4": 1}, "O": {"2": 21, "3": 1}, "Si": {"4": 43, "5": 1}}, "structure_before_relaxing_made_from_the_r2scan_host": {"lattice_angstrom": [[10.914, -0.054, 0.13], [-0.053, 10.966, 0.241], [0.13, 0.241, 10.804]], "positions_angstrom": {"N1": [7.07, 7.89, 7.65], "N2": [8.35, 8.56, 3.06], "N3": [9.15, 5.31, 3.82], "N4": [4.66, 2.95, 1.29], "N5": [0.16, 7.31, 9.92], "N6": [0.18, 7.77, 3.77], "N7": [9.4, 1.36, 2.13], "N8": [4.72, 7.59, 9.45], "N9": [7.15, 4.11, 5.3], "N10": [1.96, 6.48, 0.44], "N11": [10.13, 6.5, 1.86], "N12": [2.48, 6.41, 8.42], "N13": [0.32, 10.53, 9.38], "N14": [7.04, 9.57, 5.29], "N15": [10.69, 0.41, 7.08], "N16": [4.58, 2.88, 9.33], "N17": [0.65, 8.8, 1.21], "N18": [1.11, 5.06, 3.79], "N19": [4.57, 0.67, 7.57], "N20": [6.7, 1.43, 5.86], "N21": [6.26, 9.37, 9.93], "N22": [10.74, 10.15, 3.73], "N23": [9.74, 8.45, 8.15], "N24": [2.72, 9.41, 2.91], "N25": [6.81, 4.29, 10.28], "N26": [9.08, 0.67, 4.9], "N27": [0.22, 2.04, 4.36], "N28": [8.83, 8.58, 10.92], "N29": [4.14, 2.86, 6.56], "N30": [2.09, 1.67, 8.58], "N31": [4.63, 4.91, 4.65], "N32": [6.81, 4.12, 2.55], "N33": [9.22, 5.74, 6.67], "N34": [9.28, 2.9, 6.58], "N35": [4.42, 7.42, 1.33], "N36": [1.86, 0.17, 0.3], "N37": [9.03, 4.03, 0.93], "N38": [4.16, 11.0, 5.42], "N39": [3.83, 0.69, 2.48], "N40": [4.1, 5.25, 10.42], "N41": [7.07, 0.14, 3.15], "N42": [5.15, 9.08, 3.41], "N43": [2.75, 3.19, 3.56], "N44": [4.99, 5.14, 7.8], "O45": [4.12, 9.87, 0.55], "O46": [9.26, 8.27, 5.68], "O47": [2.71, 5.19, 6.16], "O48": [7.08, 1.91, 0.96], "O49": [8.5, 10.62, 9.13], "O50": [2.2, 10.32, 7.25], "O51": [0.53, 4.55, 7.42], "O52": [0.39, 3.21, 2.02], "O53": [0.66, 7.03, 6.59], "O54": [3.16, 6.91, 3.8], "O55": [2.4, 3.08, 10.89], "O56": [7.64, 10.5, 0.95], "O57": [7.62, 6.35, 1.67], "O58": [9.33, 3.99, 8.99], "O59": [6.92, 3.19, 7.84], "O60": [5.27, 2.46, 3.88], "O61": [7.24, 6.82, 5.12], "O62": [8.61, 6.26, 9.69], "O63": [4.64, 9.01, 7.33], "O64": [10.91, 2.27, 10.65], "O65": [2.31, 8.95, 9.78], "O66": [3.49, 5.1, 2.18], "Si67": [10.14, 1.57, 5.9], "Si68": [4.92, 8.69, 10.79], "Si69": [10.18, 0.81, 3.57], "Si70": [3.12, 10.66, 1.51], "Si71": [9.83, 4.28, 7.47], "Si72": [10.1, 2.67, 1.21], "Si73": [4.06, 10.4, 3.85], "Si74": [8.49, 4.71, 10.17], "Si75": [4.24, 4.56, 6.29], "Si76": [7.34, 8.14, 6.09], "Si77": [5.95, 3.99, 4.05], "Si78": [0.45, 7.12, 0.78], "Si79": [3.76, 2.05, 8.1], "Si80": [3.02, 5.13, 3.75], "Si81": [7.46, 0.29, 4.84], "Si82": [9.49, 7.61, 9.65], "Si83": [1.08, 3.31, 3.5], "Si84": [1.27, 9.93, 10.63], "Si85": [4.96, 1.43, 6.0], "Si86": [6.85, 9.4, 3.58], "Si87": [3.91, 3.59, 10.72], "Si88": [3.82, 10.33, 7.02], "Si89": [7.53, 2.85, 6.39], "Si90": [4.01, 2.37, 2.79], "Si91": [1.83, 7.37, 9.63], "Si92": [4.12, 6.09, 8.93], "Si93": [8.19, 5.49, 5.26], "Si94": [9.91, 10.19, 8.44], "Si95": [7.82, 0.76, 1.75], "Si96": [9.74, 8.76, 4.12], "Si97": [0.96, 9.08, 2.88], "Si98": [5.79, 8.5, 8.45], "Si99": [8.3, 4.97, 2.28], "Si100": [8.69, 7.56, 1.66], "Si101": [5.88, 3.93, 8.82], "Si102": [3.5, 6.02, 0.91], "Si103": [1.57, 5.78, 7.13], "Si104": [1.55, 1.88, 10.25], "Si105": [3.93, 7.98, 2.88], "Si106": [10.0, 7.32, 6.88], "Si107": [7.79, 9.88, 10.4], "Si108": [1.26, 0.34, 7.84], "Si109": [10.73, 6.05, 3.49], "Te110": [6.31, 3.32, 1.07]}}, "gap_in_hse06_ev": 4.78, "gap_in_r2scan_ev": 3.81, "levels": [{"charges": "+2/+1", "above_valence_edge_in_hse06_ev": 0.93, "below_conduction_edge_in_hse06_ev": 3.85, "above_valence_edge_in_r2scan_ev": 0.2}, {"charges": "+1/0", "above_valence_edge_in_hse06_ev": 0.06, "below_conduction_edge_in_hse06_ev": 4.72, "above_valence_edge_in_r2scan_ev": -0.55}, {"charges": "0/−1", "above_valence_edge_in_hse06_ev": 3.4, "below_conduction_edge_in_hse06_ev": 1.38, "above_valence_edge_in_r2scan_ev": 2.71}, {"charges": "+2/0", "above_valence_edge_in_hse06_ev": 0.49, "below_conduction_edge_in_hse06_ev": 4.28, "above_valence_edge_in_r2scan_ev": -0.18}], "vertical_levels": [{"from_charge": "+2", "to_charge": "+1", "above_valence_edge_in_hse06_ev": 2.38, "below_conduction_edge_in_hse06_ev": 2.39}, {"from_charge": "+1", "to_charge": "+2", "above_valence_edge_in_hse06_ev": -0.37, "below_conduction_edge_in_hse06_ev": 5.14, "notes_on_hse06": ["Here it lies within the valence band."]}, {"from_charge": "+1", "to_charge": "0", "above_valence_edge_in_hse06_ev": 2.59, "below_conduction_edge_in_hse06_ev": 2.19}, {"from_charge": "0", "to_charge": "−1", "above_valence_edge_in_hse06_ev": 4.93, "below_conduction_edge_in_hse06_ev": -0.16, "notes_on_hse06": ["Here it lies within the conduction band."]}, {"from_charge": "−1", "to_charge": "0", "above_valence_edge_in_hse06_ev": 2.08, "below_conduction_edge_in_hse06_ev": 2.69}], "u_by_charge_in_hse06_ev": {"+1": -0.87, "0": 3.34}, "states_in_hse06": [{"charge": "+2", "unpaired_electrons": 0, "lowest_of_the_charges_tried_at_fermi_levels": "below 0.49 eV", "formation_energy_in_r2scan_ev": 6.58, "correction_included_in_hse06_ev": 1.39, "bonds_of_the_added_Te": "O at 1.82, N at 1.89, N at 1.90, N at 1.92, N at 2.53 Å", "other_minima": [{"uncorrected_energy_over_this_in_hse06_ev": 1.0, "unpaired_electrons": 2, "carriers": "some trapped elsewhere in the film"}], "unpaired_electrons_tried_in_either_method": [0, 2], "starts": {"HSE06": 2, "r²SCAN": 15}, "largest_force_ev_per_angstrom": 0.041, "relaxed_positions_of_atoms_that_moved_over_0.15_angstrom": {"N25": [6.86, 4.36, 10.09], "N32": [6.98, 4.23, 2.7], "O48": [7.09, 1.76, 0.82], "Si99": [8.52, 5.14, 2.27], "Te110": [6.43, 3.43, 1.06]}}, {"charge": "+1", "unpaired_electrons": 1, "carriers": "on or beside the defect", "formation_energy_in_r2scan_ev": 6.78, "correction_included_in_hse06_ev": 0.43, "bonds_of_the_added_Te": "O at 1.87, N at 1.95, N at 2.00, N at 2.03 Å", "atoms_with_most_spin": [{"atom": "N32", "spin": 0.27, "from_the_added_atom_angstrom": 2.0, "bonds": "Si at 1.72, Si at 1.78, Te at 2.00 Å"}, {"atom": "N25", "spin": 0.26, "from_the_added_atom_angstrom": 2.0, "bonds": "Si at 1.72, Si at 1.73, Te at 2.03 Å"}, {"atom": "Te110", "spin": 0.25}, {"atom": "N4", "spin": 0.12, "from_the_added_atom_angstrom": 1.9, "bonds": "Si at 1.71, Si at 1.74, Te at 1.95 Å"}], "other_minima": [{"uncorrected_energy_over_this_in_hse06_ev": -0.32, "unpaired_electrons": 1, "carriers": "some trapped elsewhere in the film"}], "unpaired_electrons_tried_in_either_method": [1], "starts": {"HSE06": 2, "r²SCAN": 19}, "largest_force_ev_per_angstrom": 0.025, "relaxed_positions_of_atoms_that_moved_over_0.15_angstrom": {"N4": [4.5, 2.83, 1.25], "N25": [6.92, 4.31, 9.96], "N32": [7.06, 4.14, 2.84], "O59": [6.88, 3.02, 7.82], "Si99": [8.48, 5.07, 2.32], "Si101": [5.84, 3.88, 8.68], "Te110": [6.24, 3.68, 1.08]}}, {"charge": "0", "unpaired_electrons": 0, "carriers": "on or beside the defect", "lowest_of_the_charges_tried_at_fermi_levels": "above 0.49 eV and below 3.40 eV", "formation_energy_in_r2scan_ev": 6.23, "bonds_of_the_added_Te": "O at 1.87, N at 1.97, N at 1.99, Si at 2.91 Å", "unpaired_electrons_tried_in_either_method": [0, 2], "starts": {"HSE06": 1, "r²SCAN": 20}, "largest_force_ev_per_angstrom": 0.021, "relaxed_positions_of_atoms_that_moved_over_0.15_angstrom": {"N4": [3.79, 2.22, 1.03], "N5": [0.28, 7.57, 9.99], "N17": [0.81, 8.9, 1.32], "N24": [2.66, 9.16, 3.47], "N25": [6.94, 4.4, 10.07], "N30": [2.02, 1.68, 8.4], "N32": [7.0, 4.23, 2.65], "N35": [4.29, 7.51, 1.36], "N36": [1.94, 0.37, 0.14], "N39": [3.64, 0.55, 2.68], "O45": [4.17, 10.1, 0.66], "O52": [0.45, 3.06, 1.97], "O54": [3.18, 6.69, 3.72], "O55": [2.04, 3.42, 10.29], "O60": [5.27, 2.6, 3.43], "O62": [8.86, 6.26, 9.68], "O64": [10.75, 2.17, 10.6], "O65": [2.51, 9.0, 9.94], "O66": [3.65, 4.92, 2.13], "Si68": [4.78, 8.83, 10.84], "Si70": [3.4, 11.44, 1.21], "Si73": [3.92, 10.25, 3.94], "Si74": [8.64, 4.73, 10.11], "Si78": [0.52, 7.25, 0.85], "Si84": [1.4, 10.03, 10.71], "Si87": [3.61, 3.56, 10.55], "Si90": [3.78, 2.24, 2.8], "Si97": [1.02, 9.11, 3.05], "Si99": [8.45, 5.06, 2.25], "Si104": [1.39, 1.95, 10.03], "Te110": [6.08, 3.57, 1.03]}}, {"charge": "−1", "unpaired_electrons": 1, "carriers": "on or beside the defect", "lowest_of_the_charges_tried_at_fermi_levels": "above 3.40 eV", "formation_energy_in_r2scan_ev": 8.94, "correction_included_in_hse06_ev": 0.03, "bonds_of_the_added_Te": "O at 1.95, N at 2.05, N at 2.06, Si at 2.92 Å", "atoms_with_most_spin": [{"atom": "Te110", "spin": 0.47}, {"atom": "N32", "spin": 0.13, "from_the_added_atom_angstrom": 2.1, "bonds": "Si at 1.68, Si at 1.69, Te at 2.06 Å"}, {"atom": "N25", "spin": 0.13, "from_the_added_atom_angstrom": 2.1, "bonds": "Si at 1.71, Si at 1.71, Te at 2.05 Å"}], "unpaired_electrons_tried_in_either_method": [1], "starts": {"HSE06": 1, "r²SCAN": 28}, "largest_force_ev_per_angstrom": 0.024, "relaxed_positions_of_atoms_that_moved_over_0.15_angstrom": {"N4": [3.81, 2.2, 1.05], "N5": [0.27, 7.59, 9.98], "N17": [0.83, 8.92, 1.31], "N24": [2.66, 9.14, 3.47], "N25": [6.95, 4.36, 9.9], "N30": [2.01, 1.69, 8.38], "N32": [7.06, 4.07, 2.84], "N35": [4.29, 7.51, 1.34], "N36": [1.95, 0.38, 0.12], "N39": [3.61, 0.54, 2.68], "O45": [4.17, 10.09, 0.66], "O48": [6.95, 2.05, 0.94], "O52": [0.44, 3.07, 1.95], "O54": [3.2, 6.69, 3.72], "O55": [2.08, 3.42, 10.3], "O56": [7.59, 10.62, 0.88], "O59": [6.84, 2.96, 7.79], "O60": [5.23, 2.51, 3.61], "O62": [8.85, 6.27, 9.7], "O64": [10.77, 2.19, 10.59], "O65": [2.52, 9.0, 9.92], "O66": [3.62, 4.92, 2.11], "Si68": [4.78, 8.83, 10.82], "Si70": [3.41, 11.44, 1.21], "Si73": [3.92, 10.24, 3.93], "Si78": [0.53, 7.27, 0.84], "Si84": [1.42, 10.04, 10.69], "Si87": [3.67, 3.55, 10.57], "Si90": [3.81, 2.22, 2.81], "Si95": [7.7, 0.86, 1.71], "Si97": [1.03, 9.11, 3.04], "Si101": [5.86, 3.88, 8.68], "Si104": [1.41, 1.97, 10.03], "Te110": [6.14, 3.82, 1.01]}}]}